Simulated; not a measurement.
{"formula": "AlOCl", "space_group": "Pmmn", "property": "relaxed structure and ground state", "method": {"name": "BLYP", "program": "dft", "in_general": "The crystal is relaxed with density functional theory in a plane-wave PAW code, using BLYP, a GGA functional, with spin. DFT starts from a learned potential's guess (PET-MAD or PET-OMat) where that lies near the starting structure, and from the starting structure too where the guess goes far. A few collinear magnetic orders are tried wherever a moment survives, and the relaxation keeps the starting symmetry unless such an order lowers it. All this is at 0 K, for perfectly ordered crystals, without zero-point energy, spin–orbit coupling, a Hubbard U or long-range dispersion forces."}, "caution": "Some of these results are doubtful; see the notes after them.", "structure": {"origin_choice": 2, "cell": {"a": 3.213, "b": 3.666, "c": 12.825}, "sites": [["Al", "2a", 0.25, 0.25, 0.0657], ["O", "2b", 0.25, 0.75, 0.0296], ["Cl", "2b", 0.25, 0.75, 0.802]], "relaxed_in": "BLYP", "starting_structure": "a calculated one from the Materials Project", "before_relaxation": {"space_group": "Pmmn", "origin_choice": 2, "cell": {"a": 3.141, "b": 3.619, "c": 7.926}, "sites": [["Al", "2a", 0.25, 0.25, 0.1036], ["O", "2b", 0.25, 0.75, 0.0486], ["Cl", "2b", 0.25, 0.75, 0.6856]]}}, "values": {"volume_Å3_per_atom": 25.18, "density_g_per_cm3": 1.72, "formation_energy_eV_per_atom": -2.488, "band_gap_eV": 5.53, "least_direct_gap_eV": 5.9, "magnetic_order": "none"}, "notes_on_the_results": {"notes": ["Relaxed AlOCl: space group Pmmn, 6 atoms in the primitive cell, 25.18 Å³ per atom, 1.72 g/cm³", "Neighbours: Al has 4 O (2 at 1.89 and 2 at 2.02 Å) and 2 Cl at 2.34 Å [AlO₄Cl₂ octahedron, angles 81 to 106°]. O has 4 Al (2 at 1.89 and 2 at 2.02 Å). Cl has 2 Al at 2.34 Å (87° apart). The shortest Al–Al distance is 2.96 Å.", "The strongest bonds, judged by their lengths, form layers.", "DFT ends in this structure from a learned potential's guess, which lay near the starting structure.", "Formation energy: −2.488 eV per atom, from fcc Al (space group Fm-3m), O₂ molecules and Cl₂ molecules.", "Magnetism: no moments survive from a start with parallel spins.", "Band gap (BLYP): 5.53 eV, indirect, from a point near k = (0.48, 0, 0.42) to Γ. The least direct gap is 5.90 eV, at Γ. Here k is in the reciprocal axes of the conventional cell."], "on_the_method": {"caveats": ["Its layers, chains or molecules are all but unbound in this functional, so its volume probably depends on where the relaxation stopped."]}}, "run_times": {"this_calculation": ["BLYP single point (6 atoms, 100 k-points, spin-polarised): 7 s on 4 vCPUs (Intel Xeon).", "BLYP relaxation, 3 runs (6 atoms): from 5 s (60 k-points, 2 steps) to 43 s (100 k-points, 28 steps) on 4 vCPUs (Intel Xeon), summing to 58 s.", "BLYP single point with band energies, 3 runs (6 atoms, 60 k-points): from 6 s (bands at 19 k-points) to 9 s (bands at 96 k-points) on 4 vCPUs (Intel Xeon), summing to 21 s.", "Together these used 5.7 vCPU-minutes."]}}